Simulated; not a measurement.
{"series": "On β-Si₃N₄(0001) with 6.0 F and 6.0 NH per nm², MCl₄ hands one Cl to one Si atom, and leaves with one of the surface's halogen atoms", "what_changes": "the central atom M", "about": "These values are gathered from the members' own records, and the series may have further members that aren't given here. A pair of members is compared in the methods that have both. The methods disagree on it if two put it in opposite orders, each by more than any stated margin, and it's otherwise too close to tell if one is within that margin. Signs are counted likewise. A percentage is null where the mean size is within the margin. Agreement between methods doesn't show that they're right.", "quantities": [{"quantity": "the barrier from the lowest earlier minimum on the surface to the saddle, in eV", "methods_and_checks": ["A model of a step in thermal atomic layer etching. Materials and reagents are varied systematically, so this pair needn't be a known or workable etch. A star marks what is bound to the surface. Each gas is the one written molecule, though some would condense or form dimers, as those of Al and Ga do strongly. Plane-wave PAW DFT on slabs in the DFT code, with no zero-point terms. A learned potential proposed the structures, r²SCAN+rVV10 converged them, and any other method is a single point on those. This sort missed our check against the temperatures at which chlorosilanes begin to exchange Cl for F on fluoride powders, which tests only an order. Over 14 cases, the path's highest point over the free reagent in r²SCAN+rVV10 put 16 of 22 like pairs (73%) in the measured order, where the mark was 75% and chance gives 50%. No other reagent or sort of surface was tested. Si(CH₃)₄, which doesn't react, lay above SiCl₄ on 5 of the 5 fluorides that have both values, where the mark was 5 of 6. No single step's measured barrier was found. RPBE has no dispersion term, so can put a state that dispersion binds, as it does a large adsorbed molecule, far too high. The methods' agreement is therefore also counted without it. A value “on a cluster” is a hybrid's on the slab, corrected to the named method on a cluster that is cut from it, and so isn't independent of that hybrid's. A search with twice the effort and another seed led DFT to a highest saddle or a product over 0.1 eV lower in 8 of 28 repeated cases (by up to 1.19 eV), and to another sort of outcome in 3. On bare oxides alone, it found a lower one in 4 of 7. "], "members": [{"member": "Ge", "note": "F* + GeCl₄ → Cl* + GeFCl₃. Ge goes to a terminal F of the same Si atom. Its own record lists a doubt.", "r²SCAN+rVV10": 2.5, "CCSD(T) on a cluster": 2.79, "HSE06-D3(BJ)": 2.58, "rev-vdW-DF2": 2.4, "RPBE": 2.92, "ωB97M-V": 2.58}, {"member": "Si", "note": "F* + SiCl₄ → Cl* + SiFCl₃. Si goes to a terminal F of the same Si atom. Its own record lists a doubt.", "r²SCAN+rVV10": 2.39, "CCSD(T) on a cluster": 2.55, "HSE06-D3(BJ)": 2.39, "rev-vdW-DF2": 2.3, "RPBE": 2.94, "ωB97M-V": 2.38}], "agreement": {"margin": 0.03, "all methods but CCSD(T) on a cluster and RPBE": {"on_each_member's_sign": {"agree": 2, "disagree": 0}, "on_each_pair's_order": {"agree": 1, "disagree": 0}}, "all methods": {"on_each_member's_sign": {"agree": 2, "disagree": 0}, "on_each_pair's_order": {"agree": 0, "disagree": 0, "too_close_to_tell": 1}}, "HSE06-D3(BJ) against r²SCAN+rVV10": {"on_each_member's_sign": {"agree": 2, "disagree": 0}, "on_each_pair's_order": {"agree": 1, "disagree": 0}, "mean_difference": 0.04, "mean_absolute_difference_as_percent_of_the_mean_size": 1.6, "mean_absolute_difference_in_changes_between_members_as_percent_of_their_mean_size": 72.7}, "rev-vdW-DF2 against r²SCAN+rVV10": {"on_each_member's_sign": {"agree": 2, "disagree": 0}, "on_each_pair's_order": {"agree": 1, "disagree": 0}, "mean_difference": -0.095, "mean_absolute_difference_as_percent_of_the_mean_size": 3.9, "mean_absolute_difference_in_changes_between_members_as_percent_of_their_mean_size": 9.1}, "ωB97M-V against r²SCAN+rVV10": {"on_each_member's_sign": {"agree": 2, "disagree": 0}, "on_each_pair's_order": {"agree": 1, "disagree": 0}, "mean_difference": 0.035, "mean_absolute_difference_as_percent_of_the_mean_size": 1.8, "mean_absolute_difference_in_changes_between_members_as_percent_of_their_mean_size": 81.8}, "CCSD(T) on a cluster against r²SCAN+rVV10": {"on_each_member's_sign": {"agree": 2, "disagree": 0}, "on_each_pair's_order": {"agree": 1, "disagree": 0}, "mean_difference": 0.225, "mean_absolute_difference_as_percent_of_the_mean_size": 9.2, "mean_absolute_difference_in_changes_between_members_as_percent_of_their_mean_size": 118.2}, "RPBE against r²SCAN+rVV10": {"on_each_member's_sign": {"agree": 2, "disagree": 0}, "on_each_pair's_order": {"agree": 0, "disagree": 0, "too_close_to_tell": 1}, "mean_difference": 0.485, "mean_absolute_difference_as_percent_of_the_mean_size": 19.8, "mean_absolute_difference_in_changes_between_members_as_percent_of_their_mean_size": 118.2}}}, {"quantity": "the largest rise on the whole way from the reactants to the products, any desorption included, in eV", "methods_and_checks": ["A model of a step in thermal atomic layer etching. Materials and reagents are varied systematically, so this pair needn't be a known or workable etch. A star marks what is bound to the surface. Each gas is the one written molecule, though some would condense or form dimers, as those of Al and Ga do strongly. Plane-wave PAW DFT on slabs in the DFT code, with no zero-point terms. A learned potential proposed the structures, r²SCAN+rVV10 converged them, and any other method is a single point on those. This sort missed our check against the temperatures at which chlorosilanes begin to exchange Cl for F on fluoride powders, which tests only an order. Over 14 cases, the path's highest point over the free reagent in r²SCAN+rVV10 put 16 of 22 like pairs (73%) in the measured order, where the mark was 75% and chance gives 50%. No other reagent or sort of surface was tested. Si(CH₃)₄, which doesn't react, lay above SiCl₄ on 5 of the 5 fluorides that have both values, where the mark was 5 of 6. No single step's measured barrier was found. RPBE has no dispersion term, so can put a state that dispersion binds, as it does a large adsorbed molecule, far too high. The methods' agreement is therefore also counted without it. A value “on a cluster” is a hybrid's on the slab, corrected to the named method on a cluster that is cut from it, and so isn't independent of that hybrid's. A search with twice the effort and another seed led DFT to a highest saddle or a product over 0.1 eV lower in 8 of 28 repeated cases (by up to 1.19 eV), and to another sort of outcome in 3. On bare oxides alone, it found a lower one in 4 of 7. "], "members": [{"member": "Ge", "note": "F* + GeCl₄ → Cl* + GeFCl₃. Ge goes to a terminal F of the same Si atom. Its own record lists a doubt.", "r²SCAN+rVV10": 2.5, "CCSD(T) on a cluster": 2.79, "HSE06-D3(BJ)": 2.58, "rev-vdW-DF2": 2.4, "RPBE": 3.15, "ωB97M-V": 2.58}, {"member": "Si", "note": "F* + SiCl₄ → Cl* + SiFCl₃. Si goes to a terminal F of the same Si atom. Its own record lists a doubt.", "r²SCAN+rVV10": 2.39, "CCSD(T) on a cluster": 2.55, "HSE06-D3(BJ)": 2.39, "rev-vdW-DF2": 2.3, "RPBE": 3.18, "ωB97M-V": 2.38}], "agreement": {"margin": 0.03, "all methods but CCSD(T) on a cluster and RPBE": {"on_each_member's_sign": {"agree": 2, "disagree": 0}, "on_each_pair's_order": {"agree": 1, "disagree": 0}}, "all methods": {"on_each_member's_sign": {"agree": 2, "disagree": 0}, "on_each_pair's_order": {"agree": 0, "disagree": 0, "too_close_to_tell": 1}}, "HSE06-D3(BJ) against r²SCAN+rVV10": {"on_each_member's_sign": {"agree": 2, "disagree": 0}, "on_each_pair's_order": {"agree": 1, "disagree": 0}, "mean_difference": 0.04, "mean_absolute_difference_as_percent_of_the_mean_size": 1.6, "mean_absolute_difference_in_changes_between_members_as_percent_of_their_mean_size": 72.7}, "rev-vdW-DF2 against r²SCAN+rVV10": {"on_each_member's_sign": {"agree": 2, "disagree": 0}, "on_each_pair's_order": {"agree": 1, "disagree": 0}, "mean_difference": -0.095, "mean_absolute_difference_as_percent_of_the_mean_size": 3.9, "mean_absolute_difference_in_changes_between_members_as_percent_of_their_mean_size": 9.1}, "ωB97M-V against r²SCAN+rVV10": {"on_each_member's_sign": {"agree": 2, "disagree": 0}, "on_each_pair's_order": {"agree": 1, "disagree": 0}, "mean_difference": 0.035, "mean_absolute_difference_as_percent_of_the_mean_size": 1.8, "mean_absolute_difference_in_changes_between_members_as_percent_of_their_mean_size": 81.8}, "CCSD(T) on a cluster against r²SCAN+rVV10": {"on_each_member's_sign": {"agree": 2, "disagree": 0}, "on_each_pair's_order": {"agree": 1, "disagree": 0}, "mean_difference": 0.225, "mean_absolute_difference_as_percent_of_the_mean_size": 9.2, "mean_absolute_difference_in_changes_between_members_as_percent_of_their_mean_size": 118.2}, "RPBE against r²SCAN+rVV10": {"on_each_member's_sign": {"agree": 2, "disagree": 0}, "on_each_pair's_order": {"agree": 0, "disagree": 0, "too_close_to_tell": 1}, "mean_difference": 0.72, "mean_absolute_difference_as_percent_of_the_mean_size": 29.4, "mean_absolute_difference_in_changes_between_members_as_percent_of_their_mean_size": 127.3}}}, {"quantity": "the saddle's energy from the gas, in eV", "methods_and_checks": ["A model of a step in thermal atomic layer etching. Materials and reagents are varied systematically, so this pair needn't be a known or workable etch. A star marks what is bound to the surface. Each gas is the one written molecule, though some would condense or form dimers, as those of Al and Ga do strongly. Plane-wave PAW DFT on slabs in the DFT code, with no zero-point terms. A learned potential proposed the structures, r²SCAN+rVV10 converged them, and any other method is a single point on those. This sort missed our check against the temperatures at which chlorosilanes begin to exchange Cl for F on fluoride powders, which tests only an order. Over 14 cases, the path's highest point over the free reagent in r²SCAN+rVV10 put 16 of 22 like pairs (73%) in the measured order, where the mark was 75% and chance gives 50%. No other reagent or sort of surface was tested. Si(CH₃)₄, which doesn't react, lay above SiCl₄ on 5 of the 5 fluorides that have both values, where the mark was 5 of 6. No single step's measured barrier was found. RPBE has no dispersion term, so can put a state that dispersion binds, as it does a large adsorbed molecule, far too high. The methods' agreement is therefore also counted without it. A value “on a cluster” is a hybrid's on the slab, corrected to the named method on a cluster that is cut from it, and so isn't independent of that hybrid's. A search with twice the effort and another seed led DFT to a highest saddle or a product over 0.1 eV lower in 8 of 28 repeated cases (by up to 1.19 eV), and to another sort of outcome in 3. On bare oxides alone, it found a lower one in 4 of 7. "], "members": [{"member": "Ge", "note": "F* + GeCl₄ → Cl* + GeFCl₃. Ge goes to a terminal F of the same Si atom. Its own record lists a doubt.", "r²SCAN+rVV10": 2.09, "CCSD(T) on a cluster": 2.37, "HSE06-D3(BJ)": 2.1, "rev-vdW-DF2": 2.06, "RPBE": 3.15, "ωB97M-V": 2.14}, {"member": "Si", "note": "F* + SiCl₄ → Cl* + SiFCl₃. Si goes to a terminal F of the same Si atom. Its own record lists a doubt.", "r²SCAN+rVV10": 2.01, "CCSD(T) on a cluster": 2.15, "HSE06-D3(BJ)": 1.93, "rev-vdW-DF2": 1.98, "RPBE": 3.18, "ωB97M-V": 1.97}], "agreement": {"margin": 0.03, "all methods but CCSD(T) on a cluster and RPBE": {"on_each_member's_sign": {"agree": 2, "disagree": 0}, "on_each_pair's_order": {"agree": 1, "disagree": 0}}, "all methods": {"on_each_member's_sign": {"agree": 2, "disagree": 0}, "on_each_pair's_order": {"agree": 0, "disagree": 0, "too_close_to_tell": 1}}, "HSE06-D3(BJ) against r²SCAN+rVV10": {"on_each_member's_sign": {"agree": 2, "disagree": 0}, "on_each_pair's_order": {"agree": 1, "disagree": 0}, "mean_difference": -0.035, "mean_absolute_difference_as_percent_of_the_mean_size": 2.2, "mean_absolute_difference_in_changes_between_members_as_percent_of_their_mean_size": 112.5}, "rev-vdW-DF2 against r²SCAN+rVV10": {"on_each_member's_sign": {"agree": 2, "disagree": 0}, "on_each_pair's_order": {"agree": 1, "disagree": 0}, "mean_difference": -0.03, "mean_absolute_difference_as_percent_of_the_mean_size": 1.5, "mean_absolute_difference_in_changes_between_members_as_percent_of_their_mean_size": 0.0}, "ωB97M-V against r²SCAN+rVV10": {"on_each_member's_sign": {"agree": 2, "disagree": 0}, "on_each_pair's_order": {"agree": 1, "disagree": 0}, "mean_difference": 0.005, "mean_absolute_difference_as_percent_of_the_mean_size": 2.2, "mean_absolute_difference_in_changes_between_members_as_percent_of_their_mean_size": 112.5}, "CCSD(T) on a cluster against r²SCAN+rVV10": {"on_each_member's_sign": {"agree": 2, "disagree": 0}, "on_each_pair's_order": {"agree": 1, "disagree": 0}, "mean_difference": 0.21, "mean_absolute_difference_as_percent_of_the_mean_size": 10.2, "mean_absolute_difference_in_changes_between_members_as_percent_of_their_mean_size": 175.0}, "RPBE against r²SCAN+rVV10": {"on_each_member's_sign": {"agree": 2, "disagree": 0}, "on_each_pair's_order": {"agree": 0, "disagree": 0, "too_close_to_tell": 1}, "mean_difference": 1.12, "mean_absolute_difference_as_percent_of_the_mean_size": 54.4, "mean_absolute_difference_in_changes_between_members_as_percent_of_their_mean_size": 137.5}}}, {"quantity": "the adsorption energy, in eV", "methods_and_checks": ["A model of a step in thermal atomic layer etching. Materials and reagents are varied systematically, so this pair needn't be a known or workable etch. A star marks what is bound to the surface. Each gas is the one written molecule, though some would condense or form dimers, as those of Al and Ga do strongly. Plane-wave PAW DFT on slabs in the DFT code, with no zero-point terms. A learned potential proposed the structures, r²SCAN+rVV10 converged them, and any other method is a single point on those. This sort missed our check against the temperatures at which chlorosilanes begin to exchange Cl for F on fluoride powders, which tests only an order. Over 14 cases, the path's highest point over the free reagent in r²SCAN+rVV10 put 16 of 22 like pairs (73%) in the measured order, where the mark was 75% and chance gives 50%. No other reagent or sort of surface was tested. Si(CH₃)₄, which doesn't react, lay above SiCl₄ on 5 of the 5 fluorides that have both values, where the mark was 5 of 6. No single step's measured barrier was found. RPBE has no dispersion term, so can put a state that dispersion binds, as it does a large adsorbed molecule, far too high. The methods' agreement is therefore also counted without it. A value “on a cluster” is a hybrid's on the slab, corrected to the named method on a cluster that is cut from it, and so isn't independent of that hybrid's. A search with twice the effort and another seed led DFT to a highest saddle or a product over 0.1 eV lower in 8 of 28 repeated cases (by up to 1.19 eV), and to another sort of outcome in 3. On bare oxides alone, it found a lower one in 4 of 7. "], "members": [{"member": "Ge", "note": "F* + GeCl₄ → Cl* + GeFCl₃. Its own record lists a doubt.", "r²SCAN+rVV10": -0.41, "CCSD(T) on a cluster": -0.42, "HSE06-D3(BJ)": -0.48, "rev-vdW-DF2": -0.33, "RPBE": 0.23, "ωB97M-V": -0.44}, {"member": "Si", "note": "F* + SiCl₄ → Cl* + SiFCl₃. Its own record lists a doubt.", "r²SCAN+rVV10": -0.39, "CCSD(T) on a cluster": -0.4, "HSE06-D3(BJ)": -0.46, "rev-vdW-DF2": -0.32, "RPBE": 0.24, "ωB97M-V": -0.42}], "agreement": {"margin": 0.03, "all methods but CCSD(T) on a cluster and RPBE": {"on_each_member's_sign": {"agree": 2, "disagree": 0}, "on_each_pair's_order": {"agree": 0, "disagree": 0, "too_close_to_tell": 1}}, "all methods": {"on_each_member's_sign": {"agree": 0, "disagree": 2}, "on_each_pair's_order": {"agree": 0, "disagree": 0, "too_close_to_tell": 1}}, "HSE06-D3(BJ) against r²SCAN+rVV10": {"on_each_member's_sign": {"agree": 2, "disagree": 0}, "on_each_pair's_order": {"agree": 0, "disagree": 0, "too_close_to_tell": 1}, "mean_difference": -0.07, "mean_absolute_difference_as_percent_of_the_mean_size": 17.5, "mean_absolute_difference_in_changes_between_members_as_percent_of_their_mean_size": null}, "rev-vdW-DF2 against r²SCAN+rVV10": {"on_each_member's_sign": {"agree": 2, "disagree": 0}, "on_each_pair's_order": {"agree": 0, "disagree": 0, "too_close_to_tell": 1}, "mean_difference": 0.075, "mean_absolute_difference_as_percent_of_the_mean_size": 18.7, "mean_absolute_difference_in_changes_between_members_as_percent_of_their_mean_size": null}, "ωB97M-V against r²SCAN+rVV10": {"on_each_member's_sign": {"agree": 2, "disagree": 0}, "on_each_pair's_order": {"agree": 0, "disagree": 0, "too_close_to_tell": 1}, "mean_difference": -0.03, "mean_absolute_difference_as_percent_of_the_mean_size": 7.5, "mean_absolute_difference_in_changes_between_members_as_percent_of_their_mean_size": null}, "CCSD(T) on a cluster against r²SCAN+rVV10": {"on_each_member's_sign": {"agree": 2, "disagree": 0}, "on_each_pair's_order": {"agree": 0, "disagree": 0, "too_close_to_tell": 1}, "mean_difference": -0.01, "mean_absolute_difference_as_percent_of_the_mean_size": 2.5, "mean_absolute_difference_in_changes_between_members_as_percent_of_their_mean_size": null}, "RPBE against r²SCAN+rVV10": {"on_each_member's_sign": {"agree": 0, "disagree": 2}, "on_each_pair's_order": {"agree": 0, "disagree": 0, "too_close_to_tell": 1}, "mean_difference": 0.635, "mean_absolute_difference_as_percent_of_the_mean_size": 158.8, "mean_absolute_difference_in_changes_between_members_as_percent_of_their_mean_size": null}}}, {"quantity": "the reaction energy, in eV", "methods_and_checks": ["A model of a step in thermal atomic layer etching. Materials and reagents are varied systematically, so this pair needn't be a known or workable etch. A star marks what is bound to the surface. Each gas is the one written molecule, though some would condense or form dimers, as those of Al and Ga do strongly. Plane-wave PAW DFT on slabs in the DFT code, with no zero-point terms. A learned potential proposed the structures, r²SCAN+rVV10 converged them, and any other method is a single point on those. This sort missed our check against the temperatures at which chlorosilanes begin to exchange Cl for F on fluoride powders, which tests only an order. Over 14 cases, the path's highest point over the free reagent in r²SCAN+rVV10 put 16 of 22 like pairs (73%) in the measured order, where the mark was 75% and chance gives 50%. No other reagent or sort of surface was tested. Si(CH₃)₄, which doesn't react, lay above SiCl₄ on 5 of the 5 fluorides that have both values, where the mark was 5 of 6. No single step's measured barrier was found. RPBE has no dispersion term, so can put a state that dispersion binds, as it does a large adsorbed molecule, far too high. The methods' agreement is therefore also counted without it. A value “on a cluster” is a hybrid's on the slab, corrected to the named method on a cluster that is cut from it, and so isn't independent of that hybrid's. A search with twice the effort and another seed led DFT to a highest saddle or a product over 0.1 eV lower in 8 of 28 repeated cases (by up to 1.19 eV), and to another sort of outcome in 3. On bare oxides alone, it found a lower one in 4 of 7. "], "members": [{"member": "Ge", "note": "F* + GeCl₄ → Cl* + GeFCl₃. Its own record lists a doubt.", "r²SCAN+rVV10": 0.73, "CCSD(T) on a cluster": 0.74, "HSE06-D3(BJ)": 0.66, "rev-vdW-DF2": 0.7, "RPBE": 0.79, "ωB97M-V": 0.7}, {"member": "Si", "note": "F* + SiCl₄ → Cl* + SiFCl₃. Its own record lists a doubt.", "r²SCAN+rVV10": 0.12, "CCSD(T) on a cluster": 0.09, "HSE06-D3(BJ)": 0.05, "rev-vdW-DF2": 0.11, "RPBE": 0.24, "ωB97M-V": 0.08}], "agreement": {"margin": 0.03, "all methods but CCSD(T) on a cluster and RPBE": {"on_each_member's_sign": {"agree": 2, "disagree": 0}, "on_each_pair's_order": {"agree": 1, "disagree": 0}}, "all methods": {"on_each_member's_sign": {"agree": 2, "disagree": 0}, "on_each_pair's_order": {"agree": 1, "disagree": 0}}, "HSE06-D3(BJ) against r²SCAN+rVV10": {"on_each_member's_sign": {"agree": 2, "disagree": 0}, "on_each_pair's_order": {"agree": 1, "disagree": 0}, "mean_difference": -0.07, "mean_absolute_difference_as_percent_of_the_mean_size": 16.5, "mean_absolute_difference_in_changes_between_members_as_percent_of_their_mean_size": 0.0}, "rev-vdW-DF2 against r²SCAN+rVV10": {"on_each_member's_sign": {"agree": 2, "disagree": 0}, "on_each_pair's_order": {"agree": 1, "disagree": 0}, "mean_difference": -0.02, "mean_absolute_difference_as_percent_of_the_mean_size": 4.7, "mean_absolute_difference_in_changes_between_members_as_percent_of_their_mean_size": 3.3}, "ωB97M-V against r²SCAN+rVV10": {"on_each_member's_sign": {"agree": 2, "disagree": 0}, "on_each_pair's_order": {"agree": 1, "disagree": 0}, "mean_difference": -0.035, "mean_absolute_difference_as_percent_of_the_mean_size": 8.2, "mean_absolute_difference_in_changes_between_members_as_percent_of_their_mean_size": 1.6}, "CCSD(T) on a cluster against r²SCAN+rVV10": {"on_each_member's_sign": {"agree": 2, "disagree": 0}, "on_each_pair's_order": {"agree": 1, "disagree": 0}, "mean_difference": -0.01, "mean_absolute_difference_as_percent_of_the_mean_size": 4.7, "mean_absolute_difference_in_changes_between_members_as_percent_of_their_mean_size": 6.6}, "RPBE against r²SCAN+rVV10": {"on_each_member's_sign": {"agree": 2, "disagree": 0}, "on_each_pair's_order": {"agree": 1, "disagree": 0}, "mean_difference": 0.09, "mean_absolute_difference_as_percent_of_the_mean_size": 21.2, "mean_absolute_difference_in_changes_between_members_as_percent_of_their_mean_size": 9.8}}}]}